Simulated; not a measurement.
{"formula": "In7Ga", "space_group": "Fm-3m", "property": "orbital make-up of the electronic states", "method": {"name": "r²SCAN, with Löwdin's projections of the states", "program": "our DFT code", "known_error": "In our tests on 61 crystals, our DFT code and VASP agreed within 0.05 eV on a centre and 1 point on a share nine times in ten, but another choice of orbitals often changes a share by 10 to 60% of itself, and typically moves a centre by 0.1 eV, or by 0.3 for an early metal's d and 0.7 for a metal's p."}, "notes": ["Our DFT code projects the states on free atoms' orbitals, made orthogonal by Löwdin's method, and our own script averages over energy, so counts and shares are approximate.", "A shell's centre is the mean energy of the middle 80% of its filled states, over all its element's atoms, and its marks are the means around their 10% and 90% points. Its count includes its share of the bonds, so a formally empty shell has one too.", "Energies are from the Fermi level, and states are counted down to −17 eV. A shell may have gaps between its marks, so its centre is a mean and needn't be a level. Weight in a distant band can pull a mark far out, and the centre too.", "Densities of states are of both spins, and are converged to about 5%, except beside narrow peaks and in dips. Those at the Fermi level are averaged over about 0.1 eV, so beside a steep edge they take in its tail.", "The rest of the states lies in shells that aren't named, such as most elements' outer s, or in no orbital, as between the atoms.", "These states are calculated without spin–orbit coupling, which would split In 5p."], "values": {"filled_shells": {"In 5s": {"electrons_per_atom": 1.3, "centre_eV": -4.53, "lower_mark_eV": -8.6, "upper_mark_eV": -1.0}, "In 5p": {"electrons_per_atom": 1.7, "centre_eV": -3.79, "lower_mark_eV": -8.1, "upper_mark_eV": -0.6}, "Ga 4s": {"electrons_per_atom": 1.5, "centre_eV": -4.91, "lower_mark_eV": -8.5, "upper_mark_eV": -1.3}, "Ga 4p": {"electrons_per_atom": 1.7, "centre_eV": -3.33, "lower_mark_eV": -7.8, "upper_mark_eV": -0.5}}, "states_at_the_fermi_level_per_eV_per_atom": null, "mean_states_per_eV_per_atom_in_ranges_from_the_fermi_level": {"−1.5 to 0 eV": 0.43, "−0.3 to 0 eV": 0.42, "0 to 0.3 eV": null, "0 to 1.5 eV": 0.46}, "shares_at_the_fermi_level_percent": {"In 5p": 57, "In 5s": 27, "Ga 4p": 11, "Ga 4s": 3, "the rest": 3}, "states_at_the_fermi_level_per_eV_per_atom_of_its_element": null}, "structure": {"cell": {"a": 9.314}, "sites": [["In", "4a", 0, 0, 0], ["In", "24d", 0, 0.25, 0.25], ["Ga", "4b", 0.5, 0.5, 0.5]], "relaxed_in": "r²SCAN", "starting_structure": "a calculated one from the Alexandria database"}, "ground_state": {"method": "r²SCAN", "program": "our DFT code", "energy_above_hull_meV_per_atom": 50, "magnetic_order": "none"}, "notes_on_the_results": {"notes": ["No value is given for the states at the Fermi level, or for the mean density of states from 0 to 0.3 eV, since the k-mesh may be too coarse for them.", "Within 1.5 eV of the Fermi level the density of states, per eV and atom and averaged over about 0.1 eV, is lowest (0.37) at −0.50 eV."]}, "run_times": {"this_property": ["Our DFT code, r²SCAN single point with density of states (8 atoms, 7×7×7 k-mesh, 12×12×12 k-mesh for the density of states): 29 s on 4 vCPUs (AMD EPYC)."]}}